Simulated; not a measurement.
{"formula": "C14H15F6IrO", "space_group": "P-1", "property": "electric field gradients and quadrupole couplings", "method": {"name": "r²SCAN+rVV10", "program": "dft", "known_error": "These runs use's own PAW data, which differ from the ground state's."}, "notes": ["The gradients are for atoms at rest. Vzz is the tensor's principal value of largest size. A coupling is the size of eQVzz/h, for the isotope's tabulated quadrupole moment Q (Stone, IAEA, INDC(NDS)-0833, 2021). A site's number counts its element's sites in the structure's order.", "Spin–orbit coupling is left out, which can move the gradients at and beside Ir. In our tests it moved some heavy elements' by next to nothing, and Bi's in Bi₂Se₃ by over half.", "Our tests had no ²H. Where water or a CH₃, NH₃ or NH₄ group turns, a measured coupling is an average, and can be far smaller.", "The remaining notes are on the crystal's structure and ground state.", "In a crystal of molecules, the gap in r²SCAN+rVV10 was typically 35 to 45% narrower than by G₀W₀ in our tests."], "caution": "Some of these results are doubtful; see the notes after them.", "structure": {"cell": {"a": 7.962, "b": 8.319, "c": 11.482, "alpha": 82.58, "beta": 80.6, "gamma": 74.49}, "sites": [["Ir", "2i", 0.0705, 0.0907, 0.2319], ["H", "2i", -0.0909, 0.4075, 0.4453], ["H", "2i", -0.0422, 0.5778, 0.3497], ["H", "2i", 0.0507, 0.1656, 0.908], ["H", "2i", 0.1044, 0.361, 0.8913], ["H", "2i", 0.1986, 0.8851, 1.0023], ["H", "2i", 0.1286, 0.402, 0.3857], ["H", "2i", 0.2518, 0.1805, 0.9463], ["H", "2i", 0.3093, 0.6967, 0.5797], ["H", "2i", 0.2304, 0.5396, 0.1257], ["H", "2i", 0.3466, 0.873, 0.8693], ["H", "2i", 0.3804, 0.8093, 0.6736], ["H", "2i", 0.3566, 0.6968, 0.9732], ["H", "2i", 0.4425, 0.5882, 0.6874], ["H", "2i", 0.3423, 0.3599, 0.0509], ["H", "2i", 0.3411, 0.3577, 0.2053], ["C", "2i", -0.0268, 0.3627, 0.2618], ["C", "2i", 0.0269, 0.2771, 0.0709], ["C", "2i", -0.0092, 0.9507, 0.3537], ["C", "2i", -0.0068, 0.4412, 0.3664], ["C", "2i", 0.1126, 0.2434, 0.9479], ["C", "2i", 0.1419, 0.7482, 0.874], ["C", "2i", 0.1749, 0.6937, 0.757], ["C", "2i", 0.0971, 0.3453, 0.1545], ["C", "2i", 0.2668, 0.8049, 0.9323], ["C", "2i", 0.3352, 0.6976, 0.6698], ["C", "2i", 0.2623, 0.4026, 0.1329], ["C", "2i", 0.2958, 0.9484, 0.2037], ["C", "2i", 0.3935, 0.7877, 0.2652], ["C", "2i", 0.4791, 0.1862, 0.6541], ["O", "2i", 0.0751, 0.1226, 0.5679], ["F", "2i", 0.2832, 0.7056, 0.3354], ["F", "2i", 0.352, 0.1226, 0.7183], ["F", "2i", 0.4028, 0.3322, 0.5976], ["F", "2i", 0.4193, -0.0064, 0.1162], ["F", "2i", 0.4338, 0.9181, 0.4267], ["F", "2i", 0.5056, 0.3202, 0.815]], "relaxed_in": "r²SCAN+rVV10", "starting_structure": "a measured one from the Crystallography Open Database"}, "values": {"sites": {"Ir": {"Vzz_1e21_V_per_m2": -21.0, "asymmetry": 0.18, "Vzz_axis": "at 28° to its shortest bond (to C)", "isotope": "191Ir", "quadrupole_coupling_size_MHz": 415, "highest_NQR_line_MHz": 209}, "H1": {"Vzz_1e21_V_per_m2": 2.73, "asymmetry": 0.05, "isotope": "2H", "quadrupole_coupling_size_MHz": 0.189, "highest_NQR_line_MHz": 0.144}, "H2": {"Vzz_1e21_V_per_m2": 2.64, "asymmetry": 0.03, "isotope": "2H", "quadrupole_coupling_size_MHz": 0.182, "highest_NQR_line_MHz": 0.138}, "H3": {"Vzz_1e21_V_per_m2": 2.62, "asymmetry": 0.04, "isotope": "2H", "quadrupole_coupling_size_MHz": 0.181, "highest_NQR_line_MHz": 0.138}, "H4": {"Vzz_1e21_V_per_m2": 2.66, "asymmetry": 0.03, "isotope": "2H", "quadrupole_coupling_size_MHz": 0.184, "highest_NQR_line_MHz": 0.139}, "H5": {"Vzz_1e21_V_per_m2": 2.65, "asymmetry": 0.04, "isotope": "2H", "quadrupole_coupling_size_MHz": 0.183, "highest_NQR_line_MHz": 0.139}, "H6": {"Vzz_1e21_V_per_m2": 2.71, "asymmetry": 0.04, "isotope": "2H", "quadrupole_coupling_size_MHz": 0.187, "highest_NQR_line_MHz": 0.142}, "H7": {"Vzz_1e21_V_per_m2": 2.67, "asymmetry": 0.03, "isotope": "2H", "quadrupole_coupling_size_MHz": 0.184, "highest_NQR_line_MHz": 0.14}, "H8": {"Vzz_1e21_V_per_m2": 2.73, "asymmetry": 0.04, "isotope": "2H", "quadrupole_coupling_size_MHz": 0.188, "highest_NQR_line_MHz": 0.143}, "H9": {"Vzz_1e21_V_per_m2": 2.66, "asymmetry": 0.03, "isotope": "2H", "quadrupole_coupling_size_MHz": 0.184, "highest_NQR_line_MHz": 0.139}, "H10": {"Vzz_1e21_V_per_m2": 2.72, "asymmetry": 0.03, "isotope": "2H", "quadrupole_coupling_size_MHz": 0.188, "highest_NQR_line_MHz": 0.142}, "H11": {"Vzz_1e21_V_per_m2": 2.7, "asymmetry": 0.03, "isotope": "2H", "quadrupole_coupling_size_MHz": 0.186, "highest_NQR_line_MHz": 0.141}, "H12": {"Vzz_1e21_V_per_m2": 2.68, "asymmetry": 0.03, "isotope": "2H", "quadrupole_coupling_size_MHz": 0.185, "highest_NQR_line_MHz": 0.14}, "H13": {"Vzz_1e21_V_per_m2": 2.7, "asymmetry": 0.02, "isotope": "2H", "quadrupole_coupling_size_MHz": 0.186, "highest_NQR_line_MHz": 0.141}, "H14": {"Vzz_1e21_V_per_m2": 2.7, "asymmetry": 0.04, "isotope": "2H", "quadrupole_coupling_size_MHz": 0.187, "highest_NQR_line_MHz": 0.142}, "H15": {"Vzz_1e21_V_per_m2": 2.71, "asymmetry": 0.03, "isotope": "2H", "quadrupole_coupling_size_MHz": 0.187, "highest_NQR_line_MHz": 0.142}, "C1": {"Vzz_1e21_V_per_m2": 2.82, "asymmetry": 0.15}, "C2": {"Vzz_1e21_V_per_m2": 3.04, "asymmetry": 0.08}, "C3": {"Vzz_1e21_V_per_m2": -6.21, "asymmetry": 0.19}, "C4": {"Vzz_1e21_V_per_m2": 0.95, "asymmetry": 0.2}, "C5": {"Vzz_1e21_V_per_m2": 1.07, "asymmetry": 0.34}, "C6": {"Vzz_1e21_V_per_m2": 2.79, "asymmetry": 0.17}, "C7": {"Vzz_1e21_V_per_m2": 2.66, "asymmetry": 0.09}, "C8": {"Vzz_1e21_V_per_m2": 2.8, "asymmetry": 0.06}, "C9": {"Vzz_1e21_V_per_m2": 0.96, "asymmetry": 0.5}, "C10": {"Vzz_1e21_V_per_m2": 0.98, "asymmetry": 0.05}, "C11": {"Vzz_1e21_V_per_m2": 0.88, "asymmetry": 0.29}, "C12": {"Vzz_1e21_V_per_m2": -3.89, "asymmetry": 0.96}, "C13": {"Vzz_1e21_V_per_m2": -4.71, "asymmetry": 0.76}, "C14": {"Vzz_1e21_V_per_m2": -3.79, "asymmetry": 0.04}, "O": {"Vzz_1e21_V_per_m2": 1.27, "asymmetry": 0.84, "isotope": "17O", "quadrupole_coupling_size_MHz": 0.787, "highest_NQR_line_MHz": 0.214}, "F1": {"Vzz_1e21_V_per_m2": 27.8, "asymmetry": 0.09}, "F2": {"Vzz_1e21_V_per_m2": 27.2, "asymmetry": 0.04}, "F3": {"Vzz_1e21_V_per_m2": 27.1, "asymmetry": 0.01}, "F4": {"Vzz_1e21_V_per_m2": 25.0, "asymmetry": 0.25}, "F5": {"Vzz_1e21_V_per_m2": 27.3, "asymmetry": 0.04}, "F6": {"Vzz_1e21_V_per_m2": 27.8, "asymmetry": 0.07}}}, "ground_state": {"method": "r²SCAN+rVV10", "program": "dft", "energy_above_hull_meV_per_atom": 237, "magnetic_order": "none"}, "notes_on_the_results": {"notes": ["By Löwdin's projections in the DFT code, Ir's d orbitals hold 7.58 electrons, and dxy + dx²−y² − (dxz + dyz)/2 − dz² is +0.01, with z along the axis of Vzz. These counts move charge from anions to cations, so they compare only between sites with like neighbours, and to about 0.03 electron. A positive imbalance makes Vzz more positive, but uneven p orbitals, which aren't counted, often outweigh it.", "The gradient at Ir is less sure than the known error says.", "Where the asymmetry is near 1, Vzz's sign and axis say little.", "The remaining notes are on the crystal's structure and ground state.", "The crystal's relaxation moved far from the starting structure.", "Its volume ends 9% smaller than in the measured structure from which it began. The calculation leaves out thermal and zero-point expansion."]}, "run_times": {"this_property": ["r²SCAN+rVV10 single point with electric field gradients (74 atoms, 60 k-points): 2.4 min on 4 vCPUs (Intel Xeon).", "r²SCAN+rVV10 single point (74 atoms, 60 k-points): 85 s on 16 vCPUs (Intel Xeon).", "Together these used 32 vCPU-minutes."]}}